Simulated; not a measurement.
{"formula": "K2Mg2SeS2", "space_group": "C2/m", "property": "Bader charges", "method": {"name": "r²SCAN+rVV10, with Bader's analysis of the density", "program": "our DFT code", "known_error": "In our tests on over 100 crystals, our DFT code's and VASP's mean charges of an element differed by 0.01 e in the median, and by about 0.3 e at most, in perchlorates, where our DFT code's match a calculation with all the electrons."}, "notes": ["A Bader charge is not an oxidation state: in a salt it's usually smaller, and in an alloy it also counts how the atoms share the space.", "Our own script averages the atoms' charges, and gives any maximum of the density on a bond between two like atoms of a non-metal or metalloid to those atoms.", "The remaining notes are on the crystal's structure and ground state.", "The gap in r²SCAN+rVV10 is typically 20 to 30% too narrow, by our tests."], "values": {"mean_charges_e": {"K": 0.81, "Mg": 1.66, "Se": -1.6, "S": -1.67}, "mean_basin_volumes_Å3": {"K": 22.3, "Mg": 6.4, "Se": 44.5, "S": 41.7}}, "structure": {"cell": {"a": 13.903, "b": 4.053, "c": 8.061, "beta": 124.34}, "sites": [["K", "4i", 0.4417, 0, 0.2377], ["Mg", "4i", 0.1973, 0, 0.317], ["Se", "2a", 0, 0, 0], ["S", "4i", 0.1826, 0, 0.6131]], "relaxed_in": "r²SCAN+rVV10", "starting_structure": "a calculated one from the Alexandria database"}, "ground_state": {"method": "r²SCAN+rVV10", "program": "our DFT code", "energy_above_hull_meV_per_atom": 42, "magnetic_order": "none"}, "run_times": {"this_property": ["Our DFT code, r²SCAN+rVV10 single point with Bader charges (7 atoms, 225 k-points): 30 s on 4 vCPUs (Intel Xeon)."]}}